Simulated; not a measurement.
{"formula": "Ag3P11", "space_group": "Cm", "property": "point defect", "of": {"defect": "Se on P's site", "site": ["P", "2a", 0.8104, 0, 0.0399]}, "method": {"name": "HSE06 supercell at one k-point, with the atoms held where r²SCAN left them after a search in PBEsol, and corrected for its size", "program": "VASP 6.6.1, with our DFT code for the band gap and the permittivities, and pydefect 0.10.1 for the correction"}, "notes": ["Only the nearest neighbours are listed, so longer bonds may be left out."], "caution": "Some of these results are doubtful; see the notes after them.", "values": {"host_band_gap_eV": 1.45, "stable_charges": [1, 0, -1], "transition_levels": [{"charges": "+1/0", "above_valence_band_eV": 1.03, "below_conduction_band_eV": 0.41}, {"charges": "0/-1", "above_valence_band_eV": 1.08, "below_conduction_band_eV": 0.37}]}, "structure": {"cell": {"a": 13.049, "b": 7.587, "c": 6.637, "beta": 118.92}, "sites": [["Ag", "2a", 0, 0, 0], ["Ag", "2a", 0.2921, 0, 0.0269], ["Ag", "2a", 0.589, 0, 0.7982], ["P", "2a", 0.0832, 0, 0.7245], ["P", "2a", 0.4917, 0, 0.0485], ["P", "2a", 0.8104, 0, 0.0399], ["P", "4b", 0.0209, 0.2443, 0.5272], ["P", "4b", 0.0802, 0.2713, 0.2622], ["P", "4b", 0.2627, 0.3507, 0.498], ["P", "4b", 0.3333, 0.2775, 0.2676]], "relaxed_in": "r²SCAN", "starting_structure": "a measured one from the Crystallography Open Database"}, "ground_state": {"method": "r²SCAN", "program": "our DFT code", "energy_above_hull_meV_per_atom": 0, "magnetic_order": "none"}, "notes_on_the_results": {"notes": ["Charges from +1 to −3 were calculated, in a supercell of 56 atoms whose images lie 10.1 Å apart. There, at one mean-value k-point, away from Γ, VASP relaxed 21 defect structures with PBEsol, and then, with r²SCAN, the best at each charge that the defect held. A relaxation stops, often at its first step in the second functional, once it is predicted to gain under 4 meV more in the first or 8 meV in the second, and that gain is counted. One that runs out of steps may have up to 50 meV left. The size correction (after Kumagai and Oba) uses a static permittivity of 10.5 to 11.4 by axis. Of three sites it is on the one that is lowest at a charge of +1, by 0.08 and 0.73 eV in PBEsol. Its other charges were started only there, and on another site its levels may differ. Of the seven sites that P has, only three were calculated.", "VASP then ran HSE06 on three of the defect's structures and on the perfect cell, with the atoms held. Those are the states that were stable in r²SCAN or might become so, and the hybrid hasn't tested any other charge. The valence-band top is the perfect cell's highest level, moved by r²SCAN's step from its k-point to the true top, and the gap of 1.4 eV is HSE06's by our DFT code.", "As the Fermi level rises through the gap, the defect's charge goes from +1 to 0, then −1. (+1/0) lies 1.03 eV above the valence-band top and 0.41 eV below the conduction-band bottom. (0/−1) lies 1.08 eV above the valence-band top and 0.37 eV below the conduction-band bottom.", "Counting from the valence-band top, the study from r²SCAN's energies, in the same gap, has (+1/0) at 0.91 eV; (0/−1) at 1.04 eV.", "At a charge of +1, it has 2 P at 2.30 Å and 1 Ag at 2.80 Å, where P had 2 P at 2.19 Å and 2 Ag at 2.54 to 2.61 Å (of which 1 Ag is now 3.28 Å away). At a charge of 0, with one unpaired electron and 74% of the atoms' spin on one P and one Se, it has 1 P at 2.24 Å and 1 Ag at 2.72 Å, where P had 2 P at 2.19 Å and 2 Ag at 2.54 to 2.61 Å (of which 1 Ag is now 3.06 Å away and 1 P is now 2.76 Å away), and lies 0.3 Å off the site. At a charge of −1, it has 1 P at 2.23 Å and 1 Ag at 2.69 Å, where P had 2 P at 2.19 Å and 2 Ag at 2.54 to 2.61 Å (of which 1 Ag is now 2.87 Å away and 1 P is now 3.36 Å away), and lies 0.3 Å off the site, and one P atom has moved 0.9 Å away from the defect's site.", "The charge 0 is stable by only 0.03 eV, which is within this method's error, so it may not be stable at all.", "The remaining notes are on the crystal's structure and ground state.", "At its size, the gap in r²SCAN is typically 20 to 40% too narrow, by our tests, and can be under half the real one."], "on_the_method": {"known_error": "Twenty donors' levels were 0.13 eV from measured ones on average, but the eight deeper than 0.1 eV were 0.3 off and the worst 1.2."}}, "run_times": {"this_property": ["Our DFT code, r²SCAN single point (14 atoms, 30 k-points): 5 s on 4 vCPUs (AMD EPYC).", "Our DFT code, HSE06 single point with band energies (14 atoms, 48 k-points, bands at 2 k-points): 5.2 min on 16 vCPUs (Intel Xeon).", "Our DFT code, r²SCAN single point with band energies (14 atoms, 75 k-points, bands at 4 k-points): 10 s on 4 vCPUs (AMD EPYC).", "Our DFT code, r²SCAN DFPT Γ-point phonons, permittivity and Born charges with their ground state (14 atoms, 75 k-points, further k-points of its own for the field's response): 99 s on 16 vCPUs (AMD EPYC).", "pydefect, finite-size charge corrections, 24 runs: 2 to 3 s each on 4 vCPUs, summing to 58 s.", "Its runs, timed or not, include those on the perfect crystal, and the semilocal search for the defect's structures."]}}